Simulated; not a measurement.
{"formula": "Ni5PdPt6", "space_group": "Cmmm", "property": "plasma frequency and Fermi velocity", "method": {"name": "r²SCAN", "program": "The DFT code and BoltzTraP2 26.3.1", "known_error": "In our tests on 28 metals, its plasma frequencies missed the measured ones by 13% in the median and were mostly too high, most of all in the magnets Fe and FeSn, at 1.7 and 2.6 times the measured."}, "notes": ["BoltzTraP2 interpolated the bands from 11292 irreducible k-points. The sums over the Fermi surface are at 300 K, without spin–orbit coupling. The plasma frequency is Drude's, unscreened. All electrons are taken to have one mean free path λ, which isn't calculated. Correlations that make electrons heavier are left out.", "These are the figures of the magnetic order that is given, and can change much with that order.", "The remaining notes are on the crystal's structure and ground state.", "r²SCAN can give a metal moments that are too large, or that the real one lacks, and can choose the wrong order."], "values": {"plasma_frequency_eV": 5.97, "rms_fermi_velocity_1e5_m_per_s": 4.61, "resistivity_times_mean_free_path_1e-16_ohm_m2": 7.49, "lowest_plasma_frequency_eV": 5.25, "highest_plasma_frequency_eV": 6.45, "resistivity_times_mean_free_path_along_best_axis_1e-16_ohm_m2": 6.68, "resistivity_times_mean_free_path_along_worst_axis_1e-16_ohm_m2": 8.95, "spin_polarisation_of_current_percent": 20}, "structure": {"cell": {"a": 3.833, "b": 11.513, "c": 7.338}, "sites": [["Ni", "2a", 0, 0, 0], ["Ni", "4i", 0, 0.3327, 0], ["Ni", "4j", 0, 0.3303, 0.5], ["Pd", "2d", 0, 0, 0.5], ["Pt", "4l", 0, 0.5, 0.2371], ["Pt", "8n", 0, 0.1684, 0.2427]], "relaxed_in": "r²SCAN", "starting_structure": "a calculated one from the Alexandria database"}, "ground_state": {"method": "r²SCAN", "program": "dft", "energy_above_hull_meV_per_atom": 17, "magnetic_order": "ferromagnetic"}, "notes_on_the_results": {"notes": ["The plasma frequency is 6.45 eV along a, 6.15 along b and 5.25 along c, with a root mean square of 5.97.", "The resistivity times λ is 6.68 × 10⁻¹⁶ Ω m² along a, 7.19 along b and 8.95 along c, with a harmonic mean of 7.49.", "The mean plasma frequency is 4.62 eV for the majority spin and 3.79 eV for the minority spin, which add in squares. In these sums the two spins have 0.18 and 0.69 states per eV and atom, with root-mean-square velocities of 7.92 and 3.27 × 10⁵ m/s. With one relaxation time, the current's spin polarisation is 20%, in favour of the majority spin."]}, "run_times": {"this_property": ["r²SCAN single point with band energies, 59 runs (12 atoms, 540 k-points, spin-polarised): from 24 s (bands at 342 k-points) to 80 s (bands at 320 k-points) on 16 vCPUs, summing to 38 min.", "BoltzTraP2, band interpolation and Boltzmann transport, 4 runs (12 atoms): from 24 s (24 bands, 88 irreducible k-points) to 43 s (25 bands, 1,463 irreducible k-points) on 4 vCPUs (AMD EPYC), summing to 2.1 min.", "BoltzTraP2, band interpolation and Boltzmann transport, 2 runs (12 atoms, 25 bands): 77 s (4,113 irreducible k-points) and 12 min (11,292 irreducible k-points) on 32 vCPUs (AMD EPYC).", "Together these used 17 vCPU-hours."]}}